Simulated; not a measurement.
{"formula": "C23H28N2O5", "space_group": "C2", "property": "relaxed structure and formation energy", "method": {"name": "r²SCAN+rVV10", "program": "dft", "known_error": "On molecular and organic crystals with hydrogen in our tests, none with a Hubbard U, it put 14 formation energies 0.1 eV per atom below their measured enthalpies, and made volumes 5% too small, on average. Its competing phases and elements may have used any of our builds. Put on one zero, their energies agreed within 0.13 meV per atom in nine of ten, but about one magnetic run in fifty ended in another state."}, "notes": ["The hull is built from a list of measured and predicted phases of these elements, in the same method. Most of those were relaxed by a learned potential and then loosely by DFT, which in a few left the potential's cell as it was.", "The formation energy leaves out zero-point energy, which matters with so much hydrogen, and in our tests those of compounds rich in N–H bonds lay 0.06 to 0.19 eV per atom below their measured enthalpies.", "The cohesive energy is relative to free atoms, and not to free molecules.", "An organic compound can lie far above the hull and still keep, since its bonds change only over high barriers.", "The groups are judged by their atoms' distances, and leave out bonds to metals.", "A label such as C1 counts that element's sites, in the structure's order.", "The formation energy is relative to graphite, H₂ molecules, O₂ molecules and N₂ molecules.", "Our list of phases has no other structure of this formula, so none was compared.", "In a crystal of molecules, the gap in r²SCAN+rVV10 was typically 35 to 45% narrower than by G₀W₀ in our tests."], "values": {"formation_energy_eV_per_atom": -0.247, "energy_above_hull_meV_per_atom": 148, "cohesive_energy_eV_per_atom": 4.84, "band_gap_eV": 3.95, "gap_is_direct": false, "least_direct_gap_eV": 4.09, "density_g_per_cm3": 1.33, "volume_Å3_per_atom": 8.85, "magnetic_order": "none", "covalent_groups_of_non_metals_per_formula_unit": {"C23H28N2O5": 1}, "dimensions_of_bonding": 0, "is_polar": true, "nearest_neighbours_Å": {"H–N": 1.02, "C–H": 1.08, "C–O": 1.21, "C–C": 1.39}, "neighbours": {"C1": "1 O at 1.25 Å and 2 N at 1.36 Å", "C2": "2 H at 1.09 Å (107° apart) and 2 C at 1.50 and 1.55 Å (C–C–C 114°)", "C3, C6, C8, C9 and C10": "1 H at 1.08 to 1.09 Å and 2 C at 1.39 to 1.40 Å (C–C–C 120 to 121°)", "C4": "3 C (2 at 1.40 and 1 at 1.50 Å)", "C5": "1 H at 1.09 Å, 1 N at 1.44 Å and 2 C at 1.51 and 1.55 Å", "C7": "2 O at 1.21 and 1.33 Å (124° apart) and 1 C at 1.51 Å", "C11": "2 H at 1.09 Å (108° apart), 1 O at 1.45 Å and 1 C at 1.50 Å (O–C–C 108°)", "C12": "3 H at 1.09 Å and 1 C at 1.50 Å", "H1, H2, H4, H5, H6, H7, H8, H9, H10, H11, H12, H13 and H14": "1 C at 1.08 to 1.09 Å", "H3": "1 N at 1.02 Å, facing 1 O at 2.08 Å (N–H···O 150°)", "O1 and O2": "1 C at 1.21 to 1.25 Å", "O3": "2 C at 1.33 and 1.45 Å (115° apart)", "N": "1 H at 1.02 Å and 2 C at 1.36 and 1.44 Å (C–N–C 120°)"}, "lowest_mixture_of_other_formulas": [{"formula": "C", "share_of_atoms": 0.345}, {"formula": "CH4", "space_group": "I-43m", "share_of_atoms": 0.259, "formation_energy_eV_per_atom": -0.258, "structure_is_from": "the Materials Project"}, {"formula": "NH3·H2O", "space_group": "Pbca", "share_of_atoms": 0.241, "formation_energy_eV_per_atom": -0.675}, {"formula": "H2O", "space_group": "R-3", "share_of_atoms": 0.155, "formation_energy_eV_per_atom": -1.067, "structure_is_from": "the Materials Project"}], "energy_above_that_mixture_meV_per_atom": 148}, "structure": {"cell": {"a": 19.354, "b": 4.746, "c": 13.66, "beta": 125.07}, "sites": [["C", "2a", 0, 0, 0], ["C", "4c", 0.0035, 0.8946, 0.2312], ["C", "4c", 0.039, 0.1976, 0.4052], ["C", "4c", 0.0559, 0.1166, 0.3226], ["C", "4c", 0.066, 0.0106, 0.8939], ["C", "4c", 0.0873, 0.4034, 0.4905], ["C", "4c", 0.1274, 0.2029, 0.8919], ["C", "4c", 0.1225, 0.2476, 0.3275], ["C", "4c", 0.1533, 0.5316, 0.4943], ["C", "4c", 0.1706, 0.4542, 0.4125], ["C", "4c", 0.2159, 0.2646, 0.8277], ["C", "4c", 0.252, 0.0885, 0.7758], ["H", "4c", 0.0121, 0.0942, 0.5974], ["H", "4c", 0.0267, 0.7606, 0.7387], ["H", "4c", 0.0331, 0.3665, 0.9558], ["H", "4c", 0.0431, 0.759, 0.218], ["H", "4c", 0.0738, 0.4636, 0.5544], ["H", "4c", 0.1019, 0.8261, 0.9468], ["H", "4c", 0.1368, 0.1857, 0.2644], ["H", "4c", 0.1912, 0.6915, 0.5607], ["H", "4c", 0.1826, 0.4513, 0.7739], ["H", "4c", 0.2025, 0.0217, 0.685], ["H", "4c", 0.2221, 0.5562, 0.4158], ["H", "4c", 0.2019, 0.713, 0.2276], ["H", "4c", 0.2155, 0.4049, 0.1679], ["H", "4c", 0.236, 0.8325, 0.0814], ["O", "2a", 0, 0.7374, 0], ["O", "4c", 0.1498, 0.4306, 0.9408], ["O", "4c", 0.1555, 0.0913, 0.8313], ["N", "4c", 0.0335, 0.1526, 0.9526]], "relaxed_in": "r²SCAN+rVV10", "before_relaxation": {"source": "a measured one from the Crystallography Open Database", "space_group": "C2", "cell": {"a": 20.093, "b": 4.897, "c": 13.808, "beta": 124.06}, "sites": [["C", "2a", 0, 0, 0], ["C", "4c", 0.0044, 0.907, 0.2324], ["C", "4c", 0.0381, 0.221, 0.3983], ["C", "4c", 0.0548, 0.127, 0.3196], ["C", "4c", 0.0617, 0.014, 0.8911], ["C", "4c", 0.0853, 0.419, 0.4801], ["C", "4c", 0.1201, 0.2, 0.8889], ["C", "4c", 0.12, 0.242, 0.3248], ["C", "4c", 0.149, 0.529, 0.4835], ["C", "4c", 0.1664, 0.441, 0.4065], ["C", "4c", 0.2106, 0.249, 0.8331], ["C", "4c", 0.2433, 0.087, 0.7782], ["H", "4c", 0.007, 0.14, 0.6024], ["H", "4c", 0.0209, 0.8036, 0.7373], ["H", "4c", 0.0272, 0.3406, 0.9493], ["H", "4c", 0.0394, 0.7874, 0.2263], ["H", "4c", 0.0707, 0.482, 0.5324], ["H", "4c", 0.0917, 0.8547, 0.9385], ["H", "4c", 0.1347, 0.1801, 0.2716], ["H", "4c", 0.1827, 0.6683, 0.5421], ["H", "4c", 0.188, 0.4199, 0.7917], ["H", "4c", 0.2008, 0.0287, 0.7001], ["H", "4c", 0.2118, 0.5114, 0.4096], ["H", "4c", 0.2167, 0.6752, 0.2275], ["H", "4c", 0.2321, 0.4154, 0.1784], ["H", "4c", 0.2448, 0.8067, 0.0868], ["O", "2a", 0, 0.7481, 0], ["O", "4c", 0.137, 0.4237, 0.9302], ["O", "4c", 0.1526, 0.088, 0.8373], ["N", "4c", 0.0297, 0.149, 0.9497]]}}, "measured": ["Measured at 296 K: a = 20.093 Å, b = 4.897 Å, c = 13.808 Å and β = 124.06° (Ala et al., Acta Crystallographica C, 1994; COD 2010153). The relaxed volume is 8.8% smaller. In the measured cell, the relaxed fractional coordinates put every atom but H within 0.22 Å of its measured place, and every H within 0.36 Å. A measured place of H is often rough, above all where it was found with X-rays, which hardly see H and put it too near the atom that it is bonded to."], "notes_on_the_results": {"notes": ["DFT reaches this structure both by itself and after a learned potential has taken the relaxation's first steps. No distortion of lower symmetry was looked for, except any that an order of spins or orbitals brings, so the crystal may be unstable against one.", "Its volume ends 9% smaller than in the measured structure from which it began. The calculation leaves out thermal and zero-point expansion.", "The strongest bonds, judged by their lengths, form separate C₂₃H₂₈O₅N₂ groups, and the shortest contact between those is H–O at 2.08 Å. Between atoms other than H it is O–N at 3.00 Å.", "No moments survive from a start with parallel spins.", "The band gap is indirect, from the zone-boundary point k = (0.5, 0.5, 0) to the zone-boundary point k = (1, 0, −0.5). The least direct gap lies at the zone-boundary point k = (1, 0, −0.5). Here k is in the reciprocal axes of the conventional cell."]}, "run_times": {"relaxation_and_ground_state": ["The learned potential PET-MAD, first guess at the structure, which DFT may not use (58 atoms): 43 s on 4 vCPUs (AMD EPYC).", "r²SCAN+rVV10 single point, 2 runs (58 atoms, 24 k-points, spin-polarised): 17 to 20 s each on 16 vCPUs (AMD EPYC).", "r²SCAN+rVV10 relaxation, 3 runs (58 atoms): from 18 s (81 k-points, 2 steps) to 43 s (24 k-points, 14 steps) on 16 vCPUs (AMD EPYC), summing to 81 s.", "r²SCAN+rVV10 single point with band energies, 2 runs (58 atoms, 20 k-points): 17 s (bands at 21 k-points) and 31 s (bands at 63 k-points) on 16 vCPUs (AMD EPYC).", "Together these used 47 vCPU-minutes."]}}